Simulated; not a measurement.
{"formula": "Ba3Au3As2", "space_group": "Cmcm", "property": "Mössbauer parameters", "of": {"nucleus": "197Au"}, "method": {"name": "r²SCAN+rVV10", "program": "dft", "known_error": "Those of linear gold(I) were 11 to 38% too small, and those of square-planar gold(III) up to 1.9 mm/s off, most of all where the measured one is near zero."}, "notes": ["Spin–orbit coupling is left out, which can move the gradients at and beside Au. In our tests it moved some heavy elements' by next to nothing, and Bi's in Bi₂Se₃ by over half.", "The line was fitted to shifts from −1.47 to +2.45 mm/s, so one outside that range may be further off."], "values": {"sites": {"Au1": {"isomer_shift_mm_per_s": null, "quadrupole_splitting_mm_per_s": 2.02, "Vzz_1e21_V_per_m2": 18.9, "asymmetry": 0.26, "Vzz_axis": "along a"}, "Au2": {"isomer_shift_mm_per_s": null, "quadrupole_splitting_mm_per_s": 5.45, "Vzz_1e21_V_per_m2": 50.5, "asymmetry": 0.33, "Vzz_axis": "at 89° to its shortest bond (to As)"}}}, "structure": {"cell": {"a": 4.503, "b": 12.066, "c": 17.311}, "sites": [["Ba", "4c", 0, 0.1026, 0.25], ["Ba", "8f", 0, 0.3673, 0.0891], ["Au", "4c", 0, 0.8259, 0.25], ["Au", "8f", 0, 0.0823, 0.0573], ["As", "8f", 0, 0.3475, 0.6085]], "relaxed_in": "r²SCAN+rVV10", "starting_structure": "a calculated one from the Alexandria database"}, "ground_state": {"method": "r²SCAN+rVV10", "program": "dft", "energy_above_hull_meV_per_atom": 86, "magnetic_order": "none"}, "notes_on_the_results": {"notes": ["The parameters are for atoms at rest. Velocities are for the γ ray of 77.3 keV. The splitting has the sign of eQVzz, for the ground level's tabulated quadrupole moment Q of +547 mb (Stone, IAEA, INDC(NDS)-0833, 2021). A site's number counts its element's sites in the structure's order.", "At Au1 the isomer shift comes out as +7.15 mm/s.", "At Au2 the isomer shift comes out as +4.02 mm/s.", "By Löwdin's projections in the DFT code, Au1's d orbitals hold 9.75 electrons, and dxy + dx²−y² − (dxz + dyz)/2 − dz² is −0.01, with z along the axis of Vzz; Au2's d orbitals hold 9.65 electrons, and dxy + dx²−y² − (dxz + dyz)/2 − dz² is −0.05, with z along the axis of Vzz. These counts move charge from anions to cations, so they compare only between sites with like neighbours, and to about 0.03 electron. A positive imbalance makes Vzz more positive, but uneven p orbitals, which aren't counted, often outweigh it.", "The isomer shift is against a source in Pt, from the density at the nucleus by a straight line that is fitted to the measured shifts of 12 sites. It misses those by nearly a fifth of their range, so the shift isn't given as a value."]}, "run_times": {"this_property": ["r²SCAN+rVV10 single point with electric field gradients (16 atoms, 480 k-points): 1.8 min on 4 vCPUs (Intel Xeon).", "r²SCAN+rVV10 single point with electric field gradients on a coarser k-mesh as a check (16 atoms, 192 k-points): 40 s on 4 vCPUs (Intel Xeon).", "r²SCAN+rVV10 single point (16 atoms, 192 k-points): 53 s on 16 vCPUs (Intel Xeon).", "Together these used 24 vCPU-minutes."]}}